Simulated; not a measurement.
{"formula": "Ag2Au6Sn", "space_group": "C2/m", "property": "relaxed structure and formation energy", "method": {"name": "r²SCAN", "program": "dft", "known_error": "On alloys and other crystals with few anions or none in our tests, it missed measured formation enthalpies by 0.05 eV per atom and volumes by 1.5% on average. Its competing phases and elements may have used any of our builds. Put on one zero, their energies agreed within 0.13 meV per atom in nine of ten, but about one magnetic run in fifty ended in another state."}, "notes": ["A learned potential took the relaxation's first steps, and DFT finished it. No distortion of lower symmetry was looked for, except any that an order of spins or orbitals brings, so the crystal may be unstable against one.", "The values with spin–orbit coupling rest on a further run, with no atom moved. All the others leave it out.", "The hull is built from a list of measured and predicted phases of these elements, in the same method. Most of those were relaxed by a learned potential and then loosely by DFT, which in a few left the potential's cell as it was.", "In our tests the cohesive energies of 22 transition metals missed by 0.4 eV per atom on average, and a compound carries its elements' errors in proportion.", "The states at the Fermi level are averaged over about 0.1 eV.", "A label such as Au1 counts that element's sites, in the structure's order.", "The formation energy is relative to fcc Ag, fcc Au and grey Sn.", "Our list of phases has no other structure of this formula, so none was compared.", "r²SCAN puts grey tin, the reference for Sn, about 0.1 eV per atom too far below white tin, the metal (against the real difference in Mehl et al., arXiv:2010.07168). So a metal's formation energy can be about 0.1 eV too high for each Sn atom, as our fit to measured intermetallics also finds, with a wide scatter. That changes its energy above the hull only where elemental Sn is a competing phase."], "values": {"formation_energy_eV_per_atom": -0.033, "energy_above_hull_meV_per_atom": 44, "cohesive_energy_eV_per_atom": 3.32, "band_gap_eV": 0.0, "states_at_fermi_level_per_eV_per_atom": 0.28, "unenhanced_sommerfeld_coefficient_mJ_per_K2_per_mol_of_atoms": 0.67, "density_g_per_cm3": 15.45, "volume_Å3_per_atom": 18.1, "magnetic_order": "none", "formation_energy_with_spin_orbit_eV_per_atom": -0.027, "band_gap_with_spin_orbit_eV": 0.0, "states_at_fermi_level_with_spin_orbit_per_eV_per_atom": 0.29, "dimensions_of_bonding": 3, "is_polar": false, "nearest_neighbours_Å": {"Ag–Au": 2.85, "Au–Au": 2.88, "Au–Sn": 2.92}, "neighbours": {"Ag": "10 Au at 2.85 to 2.97 Å and 2 Sn at 3.06 Å [cuboctahedron]", "Au1": "3 Ag (1 at 2.89 and 2 at 2.93 Å), 8 Au at 2.90 to 3.00 Å and 1 Sn at 2.92 Å [cuboctahedron]", "Au2": "3 Ag (1 at 2.85 and 2 at 2.94 Å) and 9 Au at 2.88 to 2.96 Å [cuboctahedron]", "Au3": "5 Au (1 at 2.90, 2 at 3.00 and 2 at 3.03 Å), 3 Sn (2 at 2.92 and 1 at 2.96 Å) and 4 Ag (2 at 2.94 and 2 at 2.97 Å) [cuboctahedron]", "Sn": "8 Au (6 at 2.92 and 2 at 2.96 Å) and 4 Ag at 3.06 Å [cuboctahedron]"}, "lowest_mixture_of_other_formulas": [{"formula": "AgAu3", "space_group": "Pm-3m", "share_of_atoms": 0.593, "formation_energy_eV_per_atom": -0.06, "structure_is_from": "the Materials Project"}, {"formula": "AuSn", "space_group": "P6_3/mmc", "share_of_atoms": 0.222, "formation_energy_eV_per_atom": -0.13, "structure_is_from": "the Materials Project"}, {"formula": "Ag2Au3", "space_group": "P4/m", "share_of_atoms": 0.185, "formation_energy_eV_per_atom": -0.071, "structure_is_from": "OQMD"}], "energy_above_that_mixture_meV_per_atom": 44}, "structure": {"cell": {"a": 9.124, "b": 4.26, "c": 8.729, "beta": 106.19}, "sites": [["Ag", "4i", 0.3242, 0, 0.7684], ["Au", "4i", 0.0055, 0, 0.3358], ["Au", "4i", 0.3359, 0, 0.445], ["Au", "4i", 0.3373, 0, 0.1127], ["Sn", "2a", 0, 0, 0]], "relaxed_in": "r²SCAN", "before_relaxation": {"source": "a calculated one from the Alexandria database", "space_group": "C2/m", "cell": {"a": 9.272, "b": 4.274, "c": 8.844, "beta": 106.81}, "sites": [["Ag", "4i", 0.3235, 0, 0.7685], ["Au", "4i", 0.0067, 0, 0.3355], ["Au", "4i", 0.3365, 0, 0.4452], ["Au", "4i", 0.3369, 0, 0.1129], ["Sn", "2a", 0, 0, 0]]}}, "notes_on_the_results": {"notes": ["The relaxed crystal is itself among the listed phases, one from Alexandria.", "No lower state came from starting with parallel spins."]}, "run_times": {"relaxation_and_ground_state": ["The learned potential PET-MAD, first guess at the structure, which DFT may not use (9 atoms): 14 s on 4 vCPUs (AMD EPYC).", "r²SCAN single point, 2 runs (9 atoms): 12 s (200 k-points, light settings) and 16 s (64 k-points, spin-polarised) on 4 vCPUs (AMD EPYC).", "r²SCAN single point, 3 runs (9 atoms): from 5 s (200 k-points, spin-polarised, light settings) to 11 s (576 k-points) on 16 vCPUs (AMD EPYC), summing to 24 s.", "r²SCAN relaxation, 2 runs (9 atoms, 6 steps): 9 s (240 k-points) and 23 s (576 k-points) on 16 vCPUs (AMD EPYC).", "r²SCAN single point with band energies (9 atoms, 288 k-points, bands at 368 k-points): 12 s on 16 vCPUs (AMD EPYC).", "r²SCAN single point with density of states (9 atoms, 144 k-points, 1,152-point k-mesh for the density of states): 10 s on 16 vCPUs (AMD EPYC).", "r²SCAN+SOC single point with density of states (9 atoms, 144 k-points, 1,152-point k-mesh for the density of states): 45 s on 16 vCPUs (AMD EPYC).", "Together these used 36 vCPU-minutes."]}}